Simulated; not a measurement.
{"formula": "Ag2NiVS4", "space_group": "P-42m", "property": "relaxed structure and formation energy", "method": {"name": "r²SCAN", "program": "dft", "known_error": "On compounds other than oxides and halides in our tests, it missed measured formation enthalpies by 0.06 eV per atom and volumes by 1.6% on average. Its competing phases and elements may have used any of our builds. Put on one zero, their energies agreed within 0.13 meV per atom in nine of ten, but about one magnetic run in fifty ended in another state."}, "notes": ["The hull is built from a list of measured and predicted phases of these elements, in the same method. Most of those were relaxed by a learned potential and then loosely by DFT, which in a few left the potential's cell as it was.", "In our tests the cohesive energies of 22 transition metals missed by 0.4 eV per atom on average, and a compound carries its elements' errors in proportion.", "Our list of phases has no other structure of this formula, so none was compared.", "Its gap is called direct or indirect in the zone of the magnetic cell, which is 4 times as large as the crystal's primitive cell and folds its bands.", "r²SCAN's large moments can open a gap in a chalcogenide or pnictide of Fe, Co or Ni that is really a metal, as FeSe is, though a real gap may also be over twice as wide.", "r²SCAN can choose the wrong magnetic order, or give one to a crystal that really has none."], "caution": "Some of these results are doubtful; see the notes after them.", "structure": {"cell": {"a": 5.912, "c": 5.423}, "sites": [["Ag", "2e", 0.5, 0, 0], ["Ni", "1b", 0.5, 0.5, 0.5], ["V", "1d", 0.5, 0.5, 0], ["S", "4n", 0.2902, 0.2902, 0.2521]], "relaxed_in": "r²SCAN", "before_relaxation": {"source": "a calculated one from the Open Quantum Materials Database", "space_group": "P-42m", "cell": {"a": 5.902, "c": 5.424}, "sites": [["Ag", "2e", 0.5, 0, 0], ["Ni", "1b", 0.5, 0.5, 0.5], ["V", "1d", 0.5, 0.5, 0], ["S", "4n", 0.2889, 0.2889, 0.2548]]}}, "values": {"formation_energy_eV_per_atom": -0.554, "energy_above_hull_meV_per_atom": 26, "cohesive_energy_eV_per_atom": 3.91, "band_gap_eV": 0.17, "gap_is_direct": false, "least_direct_gap_eV": 0.32, "density_g_per_cm3": 3.97, "volume_Å3_per_atom": 23.7, "magnetic_order": "antiferromagnetic", "kind_of_order_is_decided_in_this_method": true, "net_moment_μB_per_formula_unit": 0.0, "dimensions_of_bonding": 3, "is_polar": false, "nearest_neighbours_Å": {"Ni–S": 2.21, "V–S": 2.22, "Ag–S": 2.52}, "neighbours": {"Ag": "4 S at 2.52 Å and 2 V at 2.96 Å [AgS₄ tetrahedron, angles 94 to 121°]", "Ni": "4 S at 2.21 Å and 2 V at 2.71 Å [NiS₄ tetrahedron, angles 105 to 112°]", "V": "4 S at 2.22 Å, 2 Ni at 2.71 Å and 4 Ag at 2.96 Å [VS₄ tetrahedron, angles 104 to 112°]", "S": "1 Ni at 2.21 Å, 1 V at 2.22 Å (Ni–S–V 75°) and 2 Ag at 2.52 Å"}, "lowest_mixture_of_other_formulas": [{"formula": "Ag2S", "space_group": "Cmcm", "share_of_atoms": 0.375, "formation_energy_eV_per_atom": -0.125, "structure_is_from": "the Materials Project"}, {"formula": "V5S8", "space_group": "C2/m", "share_of_atoms": 0.271, "formation_energy_eV_per_atom": -1.2, "structure_is_from": "the Materials Project"}, {"formula": "Ni3S4", "space_group": "Fd-3m", "share_of_atoms": 0.219, "formation_energy_eV_per_atom": -0.484, "structure_is_from": "the Materials Project"}, {"formula": "Ni3V2S8", "space_group": "Pbam", "share_of_atoms": 0.135, "formation_energy_eV_per_atom": -0.757, "structure_is_by_analogy": true}], "energy_above_that_mixture_meV_per_atom": 26}, "notes_on_the_results": {"notes": ["A learned potential took the relaxation's first steps, and DFT finished it. Its relaxation looked for no distortion of lower symmetry, except any that an order of spins or orbitals brings. A separate calculation of its harmonic phonons, in the same method, gave an imaginary mode. That may mean that the crystal would distort at 0 K, but in a metal or a magnet it can also be only an error of that calculation. These values are for the structure as given.", "Through its 4 S, Ag shares edges with 2 V, and corners with 4 Ag (Ag–S–Ag 112°) and 4 Ni. Through its 4 S, Ni shares edges with 2 V, and corners with 8 Ag. Through its 4 S, V shares edges with 4 Ag and 2 Ni.", "The formation energy is relative to fcc Ag, ferromagnetic fcc Ni, bcc V and orthorhombic S₈.", "In its magnetic order, a distortion shifts atoms by up to 0.05 Å, which is averaged out in the structure that is given."]}, "run_times": {"relaxation_and_ground_state": ["The learned potential PET-OMat, first guess at the structure, which DFT may not use (8 atoms): 11 s on 4 vCPUs (Intel Xeon).", "r²SCAN single point, 9 runs (8 atoms): from 11 s (48 k-points, spin-polarised) to 47 s (432 k-points, spin-polarised) on 4 vCPUs (AMD EPYC), summing to 3.2 min.", "r²SCAN single point, 13 runs (spin-polarised): from 14 s (16 atoms, 128 k-points, light settings) to 51 s (32 atoms, 64 k-points, light settings) on 16 vCPUs (AMD EPYC), summing to 6.4 min.", "r²SCAN relaxation, 4 runs (spin-polarised): from 14 s (8 atoms, 200 k-points, 5 steps) to 70 s (32 atoms, 64 k-points, 5 steps) on 16 vCPUs (AMD EPYC), summing to 2.5 min.", "r²SCAN single point, 2 runs (8 atoms, 250 k-points, spin-polarised, light settings): 48 to 49 s each on 4 vCPUs (AMD EPYC).", "r²SCAN single point with band energies, 2 runs (32 atoms, 64 k-points, spin-polarised): 69 s (bands at 20 k-points) and 2.1 min (bands at 42 k-points) on 16 vCPUs (AMD EPYC).", "Together these used 3.6 vCPU-hours."]}}